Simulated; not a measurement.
{"formula": "Zr3Ni20B6", "space_group": "Fm-3m", "property": "plasma frequency and Fermi velocity", "method": {"name": "r²SCAN", "program": "The DFT code and BoltzTraP2 26.3.1", "known_error": "In our tests on 28 metals, its plasma frequencies missed the measured ones by 13% in the median and were mostly too high, most of all in the magnets Fe and FeSn, at 1.7 and 2.6 times the measured."}, "notes": ["BoltzTraP2 interpolated the bands from 3276 irreducible k-points. The sums over the Fermi surface are at 300 K, without spin–orbit coupling. The plasma frequency is Drude's, unscreened. All electrons are taken to have one mean free path λ, which isn't calculated. Correlations that make electrons heavier are left out."], "values": {"plasma_frequency_eV": 2.47, "rms_fermi_velocity_1e5_m_per_s": 1.87, "resistivity_times_mean_free_path_1e-16_ohm_m2": 16.4}, "structure": {"cell": {"a": 10.599}, "sites": [["Zr", "4a", 0, 0, 0], ["Zr", "8c", 0.25, 0.25, 0.25], ["Ni", "32f", 0.3863, 0.3863, 0.3863], ["Ni", "48h", 0, 0.1725, 0.1725], ["B", "24e", 0.2669, 0, 0]], "relaxed_in": "r²SCAN", "starting_structure": "a calculated one from the Materials Project"}, "ground_state": {"method": "r²SCAN", "program": "dft", "energy_above_hull_meV_per_atom": 0, "magnetic_order": "none"}, "notes_on_the_results": {"notes": ["On their own k-mesh, these sums have 0.69 states per eV and atom at the Fermi level."]}, "run_times": {"this_property": ["r²SCAN single point with band energies, 23 runs (29 atoms, 6×6×6 k-mesh): from 14 s (bands at 35 k-points) to 82 s (bands at 320 k-points) on 16 vCPUs (AMD EPYC), summing to 22 min.", "BoltzTraP2, band interpolation and Boltzmann transport, 6 runs (29 atoms): from 5 s (10 bands, 20 irreducible k-points) to 37 s (11 bands, 1,240 irreducible k-points) on 4 vCPUs (AMD EPYC), summing to 69 s.", "BoltzTraP2, band interpolation and Boltzmann transport (29 atoms, 10 bands, 3,276 irreducible k-points): 2.4 min on 32 vCPUs (Intel Xeon).", "Together these used 7.2 vCPU-hours."]}}